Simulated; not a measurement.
{"formula": "C2H4N4", "space_group": "Cc", "property": "band gap", "method": {"name": "HSE06, without phonons or spin–orbit coupling, but for the values that name the coupling", "program": "dft", "known_error": "In our tests on crystals of molecules or rare-gas atoms, HSE06's gap was 2 to 4.6 eV narrower than our G₀W₀'s and 3.8 narrower than one measured band gap, though 0.3 above one edge of absorption."}, "caution": "The crystal's structure or ground state is in some doubt; see the notes after the results.", "structure": {"cell": {"a": 4.513, "b": 12.582, "c": 7.067, "beta": 111.67}, "sites": [["C", "4a", 0, 0.0823, 0], ["C", "4a", 0.0581, 0.1956, 0.9722], ["H", "4a", 0.2052, 0.0347, 1.0062], ["H", "4a", -0.0489, 0.0709, 0.1384], ["H", "4a", 0.2941, 0.4459, 0.3712], ["H", "4a", 0.3551, 0.2206, 0.6647], ["N", "4a", 0.0538, 0.3689, -0.0047], ["N", "4a", 0.194, 0.3431, 0.8728], ["N", "4a", 0.201, 0.2362, 0.8548], ["N", "4a", 0.4669, 0.2222, 0.5583]], "relaxed_in": "r²SCAN+rVV10", "starting_structure": "a measured one from the Crystallography Open Database"}, "values": {"band_gap_eV": 6.77, "gap_type": "direct", "valence_top_at": "Γ", "conduction_bottom_at": "Γ", "least_direct_gap_eV": 6.77, "band_gap_with_spin_orbit_eV": 6.77}, "ground_state": {"method": "r²SCAN+rVV10", "program": "dft", "energy_above_hull_meV_per_atom": 259, "band_gap_eV": 5.64, "magnetic_order": "none"}, "notes_on_the_results": {"notes": ["Spin–orbit coupling doesn't change the gap in r²SCAN on this structure, and so is taken not to change HSE06's.", "The remaining notes are on the crystal's structure and ground state.", "Its volume ends 10% smaller than in the measured structure from which it began. The calculation leaves out thermal and zero-point expansion.", "The crystal lies 259 meV per atom above another structure of this formula, a measured one (COD 4516261) in space group P2_1/c, made of separate C₃H₆N₆ molecules."]}, "run_times": {"this_property": ["HSE06 single point with band energies (20 atoms, 24 k-points, bands at 2 k-points): 12 s on 16 vCPUs (AMD EPYC).", "r²SCAN single point (20 atoms, 48 k-points): 10 s on 4 vCPUs (AMD EPYC).", "r²SCAN single point (20 atoms, 192 k-points): 9 s on 16 vCPUs (AMD EPYC).", "r²SCAN single point with band energies (20 atoms, 48 k-points, bands at 119 k-points): 12 s on 16 vCPUs (AMD EPYC).", "r²SCAN single point with band energies (20 atoms, 48 k-points, bands at 25 k-points): 13 s on 4 vCPUs (AMD EPYC).", "r²SCAN+SOC single point with band energies (20 atoms, 48 k-points, with a search for the band edges over many further k-points): 21 s on 16 vCPUs (AMD EPYC).", "Together these used 16 vCPU-minutes.", "Of these, the runs added for a study of the band edges with spin–orbit coupling (methods run: r²SCAN, r²SCAN+SOC) used 13 vCPU-minutes.", "A calculation may also rest on runs that weren't added for it."]}}